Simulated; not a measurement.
{"formula": "NaFeTiO4", "space_group": "Pmc2_1", "property": "Bader charges", "method": {"name": "r²SCAN+U (U = 2.5 eV on Fe and 1.4 eV on Ti), with Bader's analysis of the density", "program": "our DFT code", "known_error": "In our tests on over 100 crystals, our DFT code's and VASP's mean charges of an element differed by 0.01 e in the median, and by about 0.3 e at most, in perchlorates, where our DFT code's match a calculation with all the electrons."}, "notes": ["A Bader charge is not an oxidation state: in a salt it's usually smaller, and in an alloy it also counts how the atoms share the space.", "Our own script averages the atoms' charges, and gives any maximum of the density on a bond between two like atoms of a non-metal or metalloid to those atoms.", "The remaining notes are on the crystal's structure and ground state.", "In our tests on oxides, the gap in r²SCAN with a U missed measured ones by 0.5 eV on average, and was about as often too wide as too narrow.", "r²SCAN+U can choose the wrong magnetic order, or give one to a crystal that really has none."], "structure": {"cell": {"a": 2.97, "b": 10.726, "c": 9.185}, "sites": [["Na", "2a", 0, 0.0994, 0], ["Na", "2b", 0.5, 0.4049, 0.485], ["Fe", "2a", 0, 0.1373, 0.677], ["Fe", "2a", 0, 0.3544, 0.1622], ["Ti", "2b", 0.5, 0.1461, 0.3278], ["Ti", "2b", 0.5, 0.3624, 0.805], ["O", "2a", 0, 0.0359, 0.2713], ["O", "2a", 0, 0.2643, 0.3646], ["O", "2a", 0, 0.3274, 0.6679], ["O", "2a", 0, 0.4, 0.9435], ["O", "2b", 0.5, 0.0965, 0.5347], ["O", "2b", 0.5, 0.1826, 0.8195], ["O", "2b", 0.5, 0.2285, 0.1355], ["O", "2b", 0.5, 0.4689, 0.2221]], "relaxed_in": "r²SCAN+U (U = 2.5 eV on Fe and 1.4 eV on Ti)", "starting_structure": "a calculated one from the Alexandria database"}, "values": {"mean_charges_e": {"Na": 0.88, "Fe": 1.92, "Ti": 2.37, "O": -1.29}, "mean_basin_volumes_Å3": {"Na": 7.6, "Fe": 7.7, "Ti": 6.8, "O": 12.8}}, "ground_state": {"method": "r²SCAN+U", "program": "our DFT code", "energy_above_hull_meV_per_atom": 8, "magnetic_order": "ferrimagnetic"}, "notes_on_the_results": {"notes": ["The remaining notes are on the crystal's structure and ground state.", "Its opposed Fe moments are equal, as in an antiferromagnet, and it counts as ferrimagnetic only because no symmetry relates their sites."]}, "run_times": {"this_property": ["Our DFT code, r²SCAN+U single point with Bader charges (28 atoms, 128 k-points, spin-polarised): 79 s on 16 vCPUs (Intel Xeon)."]}}